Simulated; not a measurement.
{"formula": "ZrSiO4", "space_group": "I4_1/a", "property": "spin–orbit splittings at the band edges", "method": {"name": "r²SCAN with spin–orbit coupling", "program": "dft", "known_error": "In our tests on 11 semiconductors with no atom heavier than tellurium, r²SCAN's split-off energies were typically 5% under the measured ones (in Carrier and Wei, arXiv:cond-mat/0403409), while its gaps are usually too narrow, and its spin splittings have had only one test against measurement (Sakano et al., arXiv:1205.3005)."}, "notes": ["The bands, and so the gap, were made self-consistent with spin–orbit coupling, with no atom moved.", "The crystal has an inversion, which with time reversal keeps every level twofold, so no band's spins are split.", "Coordinates of k are in the reciprocal axes of the conventional cell.", "The remaining notes are on the crystal's structure and ground state.", "The measured crystal that matches it was made under high pressure, and may be only metastable at normal pressure.", "A real form can lie above another if it is made at high pressure or temperature. DFT can also misrank two forms, as r²SCAN puts rutile above anatase, and hcp Co above bcc.", "The gap in r²SCAN is typically 20 to 30% too narrow, by our tests."], "structure": {"origin_choice": 2, "cell": {"a": 4.739, "c": 10.534}, "sites": [["Zr", "4a", 0, 0.25, 0.125], ["Si", "4b", 0, 0.25, 0.625], ["O", "16f", 0.157, 0.0087, 0.2977]], "relaxed_in": "r²SCAN", "starting_structure": "a measured one from the Crystallography Open Database"}, "values": {"r²SCAN_gap_without_the_coupling_eV": 4.75, "r²SCAN_gap_with_the_coupling_eV": 4.74, "valence_top_at": "Γ", "conduction_bottom_at": "near k = (0.39, 0.59, 0.01)", "valence_spin_splitting_meV": 0, "valence_spin_splitting_coefficient_α_eV_Å": 0, "conduction_spin_splitting_meV": 0, "conduction_spin_splitting_coefficient_α_eV_Å": 0}, "measured": ["Measured on ZrSiO4 (I41/amd): band gap 7.1 eV (estimate from synchrotron-excited luminescence spectra).", "Measured on ZrSiO4 (amorphous): band gap 6.0 eV."], "ground_state": {"method": "r²SCAN", "program": "dft", "energy_above_hull_meV_per_atom": 69, "magnetic_order": "none"}, "notes_on_the_results": {"notes": ["Without the coupling, neither edge is a threefold level that lies clear of the other bands, so no split-off energy is given.", "The remaining notes are on the crystal's structure and ground state.", "The crystal lies 69 meV per atom above another structure of this formula, a measured one (COD 9002555) in space group I4_1/amd."]}, "run_times": {"this_property": ["r²SCAN+SOC single point with band energies (12 atoms, 75 k-points, with a search for the band edges): 81 s on 16 vCPUs (AMD EPYC)."]}}